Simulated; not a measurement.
{"formula": "TaIrGa", "space_group": "P-62m", "property": "electron–phonon coupling and superconductivity", "method": {"name": "Harmonic phonons and their coupling to the electrons by linear response in r²SCAN, without spin–orbit coupling, and then the isotropic Eliashberg equations, with an assumed μ* of 0.13, the conventional value (arXiv:cond-mat/9604124), which we take at the phonons' root mean square energy", "program": "dft", "known_error": "In our tests on 39 superconductors it gave 0.3 to 5.5 times the measured transition temperature, and typically 1.3 times, on 20 its λ was typically 1.5 times the value inferred from experiment, and a few metals that hardly superconduct, or don't, got transitions of up to 12 K."}, "notes": ["The mesh of phonons stands for a supercell 12 Å wide. The electrons' smearing of 0.4 eV, with which the phonons were calculated, can hide a weak charge-density wave. For the sums over the Fermi surface, the phonons and their coupling were interpolated onto a much denser mesh.", "Spin–orbit coupling is left out, which may matter with Ta and Ir.", "Our own script gets the gap at 0 K, which is Δ and not 2Δ, from the isotropic transition by Mitrović's fit, the coherence length from that gap, and the penetration depth from λ and the plasma energy, as means over directions for a crystal without defects."], "values": {"electron_phonon_coupling_lambda": 0.52, "lambda_by_the_element_that_moves": {"Ta": 0.21, "Ir": 0.21, "Ga": 0.1}, "three_lowest_branches_share_of_lambda_percent": 28, "most_strongly_coupled_share_of_the_zone_that_gives_half_of_lambda_percent": 27, "superconducting_temperature_K": 1.3, "superconducting_temperature_at_other_mu_star_K": {"0.10": 2.2, "0.16": 0.72}, "superconducting_temperature_anisotropic_K": 2.0, "superconducting_temperature_by_mcmillans_formula_K": 1.5, "superconducting_temperature_by_allen_and_dynes_formula_K": 1.5, "superconducting_gap_meV": 0.2, "gap_spread_percent": 110, "london_penetration_depth_nm": 76, "coherence_length_nm": 280, "sommerfeld_coefficient_with_phonon_enhancement_mJ_per_K2_per_mol_of_formula_units": 3.7, "states_of_both_spins_at_fermi_level_per_eV_per_atom": 0.34, "plasma_energy_eV": 3.2, "root_mean_square_fermi_speed_1e6_m_per_s": 0.42, "coupling_weighted_logarithmic_mean_phonon_energy_meV": 15, "coupling_weighted_root_mean_square_phonon_energy_meV": 16, "lambda_times_mean_square_phonon_energy_meV2": 130, "phonon_energy_below_which_half_of_lambda_lies_meV": 14, "highest_phonon_energy_meV": 30}, "structure": {"cell": {"a": 7.414, "c": 2.913}, "sites": [["Ta", "3f", 0.3671, 0, 0], ["Ir", "1a", 0, 0, 0], ["Ir", "2d", "1/3", "2/3", 0.5], ["Ga", "3g", 0.7062, 0, 0.5]], "relaxed_in": "r²SCAN", "starting_structure": "a calculated one from the Open Quantum Materials Database"}, "ground_state": {"method": "r²SCAN", "program": "dft", "energy_above_hull_meV_per_atom": 0, "magnetic_order": "none"}, "notes_on_the_results": {"notes": ["The anisotropic transition temperature is from equations that let the gap vary over the Fermi surface, and follow the density of states away from the Fermi level. At a quarter of that temperature, the middle 90% of the states at the Fermi level have gaps of 0.10 to 0.39 meV, a spread of 115% of their mean.", "With an eighth of the points on the mesh for the Fermi surface, λ comes out 1% lower, and the transition within 0.1 K. The full mesh's density of states is within 3% of the converged one. The phonons' own mesh wasn't refined."]}, "run_times": {"this_property": ["r²SCAN single point, 2 runs (9 atoms): 10 s (72 k-points) and 24 s (833 k-points) on 4 vCPUs (Intel Xeon).", "r²SCAN relaxation (9 atoms, 325 k-points, 3 steps): 16 s on 4 vCPUs (Intel Xeon).", "r²SCAN DFPT electron–phonon coupling with its ground state, Boltzmann resistivity and Eliashberg equations (9 atoms, 432 k-points, 16-point q-mesh, 5,488-point fine k- and q-mesh): 8.0 min on 60 vCPUs (Intel Xeon).", "Together these used 8.1 vCPU-hours."]}}